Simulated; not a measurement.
{"step": "Al(CH3)3* → Al(CH3)2* + CH3*", "covered_by": "N(CH3)2*, 4 in the cell, or 3.6 a nm²", "face": "Mo(321)", "about": "Part of a network of reactions for the thermal atomic layer deposition of Mo on itself. The slab was cut from the crystal at rev-vdW-DF2's lattice (a = 3.149 Å), and is 8.2 Å thick, with its lowest 45% of atoms held. It has narrow (110) terraces, between close-packed steps. In rev-vdW-DF2's tests of this slab with Cl, CO and an adatom, a finer k-mesh than the energies' moved an energy of adsorption by up to 0.02 eV (0.9%), a wider cell (where the site was the same) by 0.010 eV (0.5%), and more held layers by 0.007 eV (0.4%), where the percentages are of those energies' mean size.", "method": "Plane-wave PAW DFT in our DFT code. rev-vdW-DF2 made the structures and vibrations, from starts that learned potentials proposed, and r²SCAN+rVV10, optB88-vdW and RPBE are single points on those structures. optB88-vdW is close kin to rev-vdW-DF2, so their agreement shows little. RPBE has no dispersion, so it binds large fragments too weakly, to the slab and to each other. A star marks what is adsorbed. Energies are electronic, with no zero-point energy unless they say so. PET-MAD ran with D3 dispersion. The slab is Mo66, with its lowest 30 atoms held, in a cell of 1.11 nm² by 25 Å, with a dipole correction. Its k-mesh is 2×2 shifted for structures and 3×3 for energies, which are extrapolated from a Gaussian smearing of 0.2 eV. Each energy had a search for lower electronic states. rev-vdW-DF2's also tested for a magnet, and the other methods have spin only where it found one. In a bond or a structure the slab's atoms are marked (s) and the layer's (l), and z is from the slab's highest atom under the layer alone. Atoms count as bonded within 1.22 times the sum of their covalent radii plus 0.1 Å, and hollows of different stacking aren't told apart. Wavenumbers are with the slab held still, so by the reduced mass the stretch of a bond to one of its atoms is too low, by up to about half where that atom is much the lighter. The layer is held still too, so the stretch of a heavy atom's bond to one of its light atoms can be several times too low. The layer's copies are spectators, and whatever the equation names is added to them. Every structure has that same count, which stay whole on the slab but are arranged anew, and its energy is taken against the layer alone, as its own search arranged it, which needn't be the lowest way. What is added can squeeze the spectators into the rest of a small cell, which can cost more than on a wide face at this coverage. Only a metal atom that is added, bare or in a complex, may bond to spectators, and not if one of its ligands is their like. Any other bond to one counts as another species, and so as another step. Whether such a layer would form, or last at a process's temperature, isn't tested here. Each reactant and product is at its lowest found, in a cell of its own with the whole layer. But Al(CH3)3* was sought by landing the free molecule, so a lower form may lie behind a barrier. A path may pass through such a form, and the values still count from the given one.", "the_layer_alone_in_rev-vdW-DF2": {"copies_by_their_bonds": {"N to 2 Mo": 4}}, "search": "The learned potential PET-MAD began 18 scans and 40 guesses with the bonds half made, tried tops in 80 further arrangements of the spectators, and refined the lowest. DFT tried 3 of its lowest paths, and a lower one may exist. Moves between sites, of the spectators too, are taken to be faster than the step.", "known_errors": ["Against 15 barriers of small molecules on Ru, Rh, Ir and NiAl, derived from measurements (three are those of functionals that match molecular beams, one of them RPBE), the mean absolute error was 0.41 eV (46% of the mean size) in rev-vdW-DF2, 0.50 (55%) in r²SCAN+rVV10, 0.35 (39%) in optB88-vdW and 0.16 (18%) in RPBE. On average rev-vdW-DF2 put the 7 from the gas 0.56 eV (77%) too low, the 5 splittings on the surface 0.29 eV (31%) too low and the 3 recombinations 0.28 eV (22%) too high. In rev-vdW-DF2, 29 differences between them of over 0.2 eV (0.87 on average) were 58% off, and 86% had the right sign. So rev-vdW-DF2 missed our pass mark (0.2 eV and 25%, with differences under 50% off and 85% right in sign). RPBE met it. Trends between faces are barely tested. No measured case had a halogen, a precursor or a large ligand, or was on Mo or a silicide.", "In all 26 whole reactions that were checked against tabulated enthalpies (of metal halides, carbonyls and RuO₄), all four methods put the way from the gaseous precursor to the film too far uphill, by a mean 1.6 to 1.9 eV a molecule (47% to 57% of the mean size). Their spread doesn't show this error, and how it's shared among the steps is unknown.", "That check is of clean faces. Among spectators only two values were checked, water's binding among O on Ru and CO's barrier to burning among O on Rh (with 0.44 of a layer, against the measured 0.5), and the mean absolute error was 0.18 eV (20% of the mean size) in rev-vdW-DF2, 0.33 (37%) in r²SCAN+rVV10, 0.18 (21%) in optB88-vdW and 0.27 (30%) in RPBE. These are too few for a pass.", "A lower arrangement may exist. A fragment that is no step's reactant has seldom had such a start.", "Of 161 random states and tops on covered faces, a search twice as long from another seed found one lower by over 0.1 eV for 29 (18%), by 1.12 eV at most, and only a higher one for 25. It found one for 1 of the 2 that had none.", "In 14 random cases with no spin in the narrower cells, VASP's r²SCAN+rVV10 gave the saddles' heights over their two ends within 0.008 eV of this program's on average (1.0% of their mean size), and 0.04 eV at worst."], "outcome": "The top is a saddle that was converged on DFT's forces, with a negative curvature along its mode. DFT relaxations from its two sides gave the structures before and after it. Those could stop at 0.05 eV/Å, so either may be a shelf and no true minimum.", "top_above_the_reactants_eV": {"covered": {"rev-vdW-DF2": 0.05, "r²SCAN+rVV10": 0.06, "optB88-vdW": 0.05, "RPBE": 0.09, "range": "0.04 eV, of values near zero (0.01 eV without RPBE)"}, "clean": {"rev-vdW-DF2": 0.01, "r²SCAN+rVV10": -0.02, "optB88-vdW": 0.04, "RPBE": 0.11}}, "top_above_the_free_molecule_eV": {"covered": {"rev-vdW-DF2": -0.58, "r²SCAN+rVV10": -0.99, "optB88-vdW": -0.48, "RPBE": 1.86, "range": "2.85 eV, 292% of their mean size (0.51 eV without RPBE)", "signs": "differ, but only by RPBE's"}, "clean": {"rev-vdW-DF2": -2.46, "r²SCAN+rVV10": -2.86, "optB88-vdW": -2.33, "RPBE": -1.18}}, "rise_of_the_top_from_the_clean_face_eV": {"rev-vdW-DF2": 1.88, "r²SCAN+rVV10": 1.87, "optB88-vdW": 1.85, "RPBE": 3.04, "range": "1.19 eV, 55% of their mean size (0.03 eV without RPBE)", "signs": "agree"}, "entrance": {"about": "A rough estimate of what it costs to get through the layer. PET-MAD pressed the molecule through the layer onto the slab and lifted it off in several ways, and DFT relaxed only the highest point of the lowest one or two, with the height of its centre held and springs that keep its bonds from stretching far, which can raise it. A point whose layer then moved by over 0.8 Å is passed over, so the easiest way in may be lower. It lay 2.6 Å from the slab. That is no saddle, it includes any rearranging of the layer, and the factor has no entropy. The layer moved by up to 0.7 Å in that relaxation, so a point further in may lie higher.", "above_the_free_molecule_eV": {"rev-vdW-DF2": 0.54, "r²SCAN+rVV10": 0.27, "optB88-vdW": 0.43, "RPBE": 2.33, "range": "2.06 eV, 231% of their mean size (0.27 eV without RPBE)", "signs": "agree"}, "°C": [200, 300, 400], "log10_Boltzmann_factor": {"rev-vdW-DF2": [-5.8, -4.8, -4.0], "r²SCAN+rVV10": [-2.9, -2.4, -2.0], "optB88-vdW": [-4.6, -3.8, -3.3], "RPBE": [-24.8, -20.5, -17.5], "range": [21.9, 18.1, 15.5], "range_without_RPBE": [2.9, 2.4, 2.0]}}, "rates": {"about": "By transition-state theory, at kT/h over the highest in free energy of the top and the two sides, with no tunnelling, diffusion or count of equivalent paths. Where two fragments meet, a constant is per site, and is to be multiplied by both coverages. The adsorbate's atoms vibrate harmonically on a rigid slab, with imaginary modes and those under 50 cm⁻¹ raised to that, which understates the entropy of what is loosely bound. They leave out the layer's own vibrations and the entropy of its arrangements. The products apart have no energy here, so no rise to them is counted.", "°C": [200, 300, 400], "forward": {"rev-vdW-DF2_zero_point_change_to_the_top_eV": -0.02, "rev-vdW-DF2_prefactor_over_the_top_at_300_°C_per_s": "8.3e+12", "log10_rate_constant_per_s": {"rev-vdW-DF2": [12.5, 12.6, 12.7], "r²SCAN+rVV10": [12.4, 12.5, 12.6], "optB88-vdW": [12.5, 12.6, 12.7], "RPBE": [12.1, 12.2, 12.4], "range": [0.4, 0.4, 0.3], "range_without_RPBE": [0.1, 0.1, 0.1]}}, "from_the_gas": {"about": "Of an ideal gas that is trapped at every collision, and then either leaves or takes this step, on 15 sites a nm². It assumes a free way to where the path begins, which may be a ready hole in the layer, so the real chance may be orders of magnitude lower, as by the entrance's factor.", "collisions_per_site_and_s_at_10_Pa": [9500.0, 8600.0, 8000.0], "log10_chance_per_collision_if_the_way_in_is_free": {"rev-vdW-DF2": [-1.9, -2.8, -3.4], "r²SCAN+rVV10": [0.0, -0.1, -0.5], "optB88-vdW": [-3.0, -3.7, -4.2], "RPBE": [-27.9, -24.3, -21.7], "range": [27.9, 24.2, 21.2], "range_without_RPBE": [3.0, 3.6, 3.7]}}}, "in_rev-vdW-DF2": {"apart": {"Al(CH3)3*": "Al to 4 Mo; C to 1 Mo (×2); H to 1 Mo", "CH3*": "C to 3 Mo; H to 1 Mo"}, "along_the_path": {"before": {"eV_against_the_top_on_the_structures_mesh": -0.06, "parting_Al1–C6_Å": 2.2, "bonded": "Al to 4 Mo; C to 1 Mo (×2); H to 1 Mo"}, "top": {"eV_against_the_top_on_the_structures_mesh": 0.0, "parting_Al1–C6_Å": 2.47, "bonded": "Al to 5 Mo; C to 1 Mo (×2)"}, "after": {"eV_against_the_top_on_the_structures_mesh": -0.57, "parting_Al1–C6_Å": 3.48, "bonded": "Al to 6 Mo; C to 1 Mo; C to 2 Mo; H to 1 Mo"}}, "at_the_top": {"bonds_to_the_slab_Å": {"Al1–Mo(s)": [2.67, 2.79, 2.82, 3.22, 3.26], "C2–Mo(s)": [2.31], "C6–Mo(s)": [2.26]}, "own_bonds_Å": {"Al1–C2": 2.23, "Al1–C6": 2.47, "Al1–C10": 1.99}, "bader_charge_e": -0.36, "bader_charges_e": {"Al1": 1.55, "C2": -0.61, "C6": -0.5, "C10": -0.65}, "work_function_eV": {"the_layer_alone": 3.26, "with_it": 3.32}, "wavenumbers_cm-1": "158i 106 133 167 181 198 221 234 297 307 330 367 400 403 450 586 596 635 649 654 687 1132 1151 1185 1334 1378 1384 1395 1408 1430 2683 2896 2935 2946 2963 3006 3020 3025 3059", "to_the_nearest_spectators_Å": ["H11–H(l) 1.87", "H7–H(l) 1.93", "H9–H(l) 2.01"], "structure_Å": "Al1 0.00 0.00 0.91; C2 0.47 -1.94 1.91; H3 -0.12 -1.73 2.82; H4 1.52 -1.68 2.10; H5 0.45 -3.06 1.83; C6 -2.26 0.25 1.87; H7 -3.35 0.26 2.03; H8 -1.93 1.30 1.98; H9 -1.88 -0.32 2.74; C10 0.55 0.92 2.59; H11 0.17 1.95 2.61; H12 0.12 0.39 3.46; H13 1.64 0.93 2.71; Mo(s) -0.43 0.08 -1.73; Mo(s) 0.60 2.54 -0.97; Mo(s) 2.57 0.68 -0.98; Mo(s) -0.31 -2.56 -0.17; Mo(s) -2.50 -0.78 -0.12; H(l) 1.78 2.91 2.59; H(l) -4.87 0.71 3.14; H(l) -2.12 -2.31 2.89"}}, "notes": ["The clean face's top is no saddle.", "In RPBE the reactant lies above the free molecule at this structure, so barriers and rates from that state mean little there."], "doubts": ["Some of these results are doubtful; see the notes after them."], "notes_on_the_results": {"doubts": ["In rev-vdW-DF2 2 of 5 starts of Al(CH3)3* didn't stay as they were. The lowest of those became Al(CH3)2* + CH3*, 0.39 eV below the given state, which may be short-lived.", "On PET-MAD 11 of 56 starts of Al(CH3)3* broke up, so it may split where it reaches the slab, as most of those starts put it in a ready hole in the layer. Its state is only the lowest that stayed whole.", "In rev-vdW-DF2 1 of 5 starts of Al(CH3)3* on the clean face didn't stay as they were. The lowest of those became Al(CH3)2* + CH3*, 0.77 eV below the given state, which may be short-lived."]}, "run_times": ["a search for a fragment's layers with the learned potential PET-MAD (156 atoms): 4,475 s on 16 vCPUs (AMD EPYC).", "anneals by molecular dynamics, and relaxations with a learned potential, and not DFT (102 atoms): 119 s on one shared H100.", "relaxations with a learned potential, and not DFT (102 atoms): 2 s on one shared H100.", "rev-vdW-DF2 relaxation of a slab in our DFT code, 5 runs (102 atoms): 130 to 320 s each on 16 vCPUs (AMD EPYC, Intel Xeon).", "rev-vdW-DF2 single point on a slab in our DFT code, with a search for lower electronic states, 3 runs (102 to 115 atoms): 28 to 530 s each on 16 vCPUs (AMD EPYC).", "a search for a fragment's poses with the learned potential PET-MAD (79 atoms): 690 s on 16 vCPUs (AMD EPYC).", "a search for a step's saddles with the learned potential PET-MAD, 2 runs (79 to 115 atoms): 832 to 1,516 s each on 16 vCPUs (Intel Xeon).", "a search for a fragment's poses among spectators with the learned potential PET-MAD (115 atoms): 1,994 s on 16 vCPUs (Intel Xeon).", "rev-vdW-DF2 search for a saddle and its ends in our DFT code, with the learned potential PET-MAD choosing the steps (115 atoms): 3,798 s on 16 vCPUs (Intel Xeon).", "r²SCAN+rVV10 single point on a slab in our DFT code, with a search for lower electronic states, 2 runs (102 to 115 atoms): 228 to 259 s each on 16 vCPUs (AMD EPYC).", "optB88-vdW single point on a slab in our DFT code, with a search for lower electronic states, 2 runs (102 to 115 atoms): 72 to 95 s each on 16 vCPUs (AMD EPYC).", "RPBE single point on a slab in our DFT code, with a search for lower electronic states, 2 runs (102 to 115 atoms): 81 to 136 s each on 16 vCPUs (AMD EPYC, Intel Xeon).", "rev-vdW-DF2 force constants of an adsorbate by finite differences in our DFT code, 3 runs (115 atoms): 555 to 1,905 s each on 16 vCPUs (AMD EPYC, Intel Xeon)."]}